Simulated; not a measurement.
{"formula": "ZrMnNi", "space_group": "Imma", "property": "plasma frequency and Fermi velocity", "method": {"name": "r²SCAN", "program": "The DFT code and BoltzTraP2 26.3.1", "known_error": "In our tests on 28 metals, its plasma frequencies missed the measured ones by 13% in the median and were mostly too high, most of all in the magnets Fe and FeSn, at 1.7 and 2.6 times the measured."}, "notes": ["BoltzTraP2 interpolated the bands from 343 irreducible k-points. The sums over the Fermi surface are at 300 K, without spin–orbit coupling. The plasma frequency is Drude's, unscreened. All electrons are taken to have one mean free path λ, which isn't calculated. Correlations that make electrons heavier are left out.", "These are the figures of the magnetic order that is given, and can change much with that order.", "The remaining notes are on the crystal's structure and ground state.", "r²SCAN can give a metal moments that are too large, or that the real one lacks, and can choose the wrong order.", "r²SCAN's large moments on Mn made several metals' volumes over 5% too large in our tests."], "caution": "The crystal's structure or ground state is in some doubt; see the notes after the results.", "values": {"plasma_frequency_eV": 3.38, "rms_fermi_velocity_1e5_m_per_s": 2.98, "resistivity_times_mean_free_path_1e-16_ohm_m2": 14.6, "lowest_plasma_frequency_eV": 3.22, "highest_plasma_frequency_eV": 3.58, "resistivity_times_mean_free_path_along_best_axis_1e-16_ohm_m2": 13.0, "resistivity_times_mean_free_path_along_worst_axis_1e-16_ohm_m2": 16.1, "spin_polarisation_of_current_percent": 36}, "structure": {"cell": {"a": 5.054, "b": 5.158, "c": 7.013}, "sites": [["Zr", "4e", 0, 0.25, 0.6232], ["Mn", "4a", 0, 0, 0], ["Ni", "4c", 0.25, 0.25, 0.25]], "relaxed_in": "r²SCAN", "starting_structure": "a calculated one from the Alexandria database"}, "ground_state": {"method": "r²SCAN", "program": "dft", "energy_above_hull_meV_per_atom": 5, "magnetic_order": "ferrimagnetic"}, "notes_on_the_results": {"notes": ["The plasma frequency is 3.58 eV along a, 3.34 along b and 3.22 along c, with a root mean square of 3.38.", "The resistivity times λ is 13.0 × 10⁻¹⁶ Ω m² along a, 15.0 along b and 16.1 along c, with a harmonic mean of 14.6.", "The mean plasma frequency is 2.79 eV for the majority spin and 1.91 eV for the minority spin, which add in squares. In these sums the two spins have 0.31 and 0.44 states per eV and atom, with root-mean-square velocities of 3.80 and 2.21 × 10⁵ m/s. With one relaxation time, the current's spin polarisation is 36%, in favour of the majority spin.", "The remaining notes are on the crystal's structure and ground state.", "Learned potentials relaxed some other structures of this formula and put them higher, and DFT didn't calculate them, so one may still be lower."]}, "run_times": {"this_property": ["r²SCAN single point with band energies, 3 runs (6 atoms, 10×10×10 k-mesh, spin-polarised): from 20 s (bands at 343 k-points) to 40 s (bands at 125 k-points) on 16 vCPUs (Intel Xeon), summing to 85 s.", "BoltzTraP2, band interpolation and Boltzmann transport, 2 runs (6 atoms, 10 bands): 6 s (125 irreducible k-points) and 7 s (343 irreducible k-points) on 4 vCPUs (AMD EPYC).", "Together these used 24 vCPU-minutes."]}}